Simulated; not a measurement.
{"formula": "WPt12Ga3", "space_group": "P4/mmm", "property": "orbital make-up of the electronic states", "method": {"name": "r²SCAN, with Löwdin's projections of the states", "program": "our DFT code", "known_error": "In our tests on 61 crystals, our DFT code and VASP agreed within 0.05 eV on a centre and 1 point on a share nine times in ten, but another choice of orbitals often changes a share by 10 to 60% of itself, and typically moves a centre by 0.1 eV, or by 0.3 for an early metal's d and 0.7 for a metal's p."}, "notes": ["Our DFT code projects the states on free atoms' orbitals, made orthogonal by Löwdin's method, and our own script averages over energy, so counts and shares are approximate.", "A shell's centre is the mean energy of the middle 80% of its filled states, over all its element's atoms, and its marks are the means around their 10% and 90% points. Its count includes its share of the bonds, so a formally empty shell has one too.", "Energies are from the Fermi level, and states are counted down to −12 eV, or −17 for W 5d, Ga 4s and Ga 4p. A shell may have gaps between its marks, so its centre is a mean and needn't be a level. Weight in a distant band can pull a mark far out, and the centre too.", "Densities of states are of both spins, and are converged to about 5%, except beside narrow peaks and in dips. Those at the Fermi level are averaged over about 0.1 eV, so beside a steep edge they take in its tail.", "The rest of the states lies in shells that aren't named, such as most elements' outer s, or in no orbital, as between the atoms. Most metals' empty p shells aren't projected on, so their neighbours' counts and shares take in part of that weight.", "These states are calculated without spin–orbit coupling, which would split Pt 5d and W 5d."], "caution": "The crystal's structure or ground state is in some doubt; see the notes after the results.", "values": {"filled_shells": {"W 5d": {"electrons_per_atom": 4.7, "centre_eV": -4.27, "lower_mark_eV": -7.1, "upper_mark_eV": -0.9}, "Pt 5d": {"electrons_per_atom": 8.9, "centre_eV": -3.73, "lower_mark_eV": -6.4, "upper_mark_eV": -1.2}, "Ga 4s": {"electrons_per_atom": 1.3, "centre_eV": -7.05, "lower_mark_eV": -9.9, "upper_mark_eV": -1.0}, "Ga 4p": {"electrons_per_atom": 2.1, "centre_eV": -5.02, "lower_mark_eV": -8.0, "upper_mark_eV": -1.8}}, "states_at_the_fermi_level_per_eV_per_atom": 0.5, "mean_states_per_eV_per_atom_in_ranges_from_the_fermi_level": {"−1.5 to 0 eV": 0.71, "−0.3 to 0 eV": 0.56, "0 to 0.3 eV": 0.42, "0 to 1.5 eV": 0.51}, "shares_at_the_fermi_level_percent": {"Pt 5d": 80, "W 5d": 14, "Ga 4p": 3, "Ga 4s": 1, "the rest": 3}, "states_at_the_fermi_level_per_eV_per_atom_of_its_element": {"W 5d": 1.12, "Pt 5d": 0.53, "Ga 4s": 0.021, "Ga 4p": 0.069}}, "structure": {"cell": {"a": 3.922, "c": 15.677}, "sites": [["W", "1a", 0, 0, 0], ["Pt", "1c", 0.5, 0.5, 0], ["Pt", "1d", 0.5, 0.5, 0.5], ["Pt", "2h", 0.5, 0.5, 0.2481], ["Pt", "4i", 0, 0.5, 0.1219], ["Pt", "4i", 0, 0.5, 0.3757], ["Ga", "1b", 0, 0, 0.5], ["Ga", "2g", 0, 0, 0.26]], "relaxed_in": "r²SCAN", "starting_structure": "a calculated one from the Alexandria database"}, "ground_state": {"method": "r²SCAN", "program": "our DFT code", "energy_above_hull_meV_per_atom": 16, "magnetic_order": "ferromagnetic", "kind_of_order_is_decided_in_this_method": false}, "notes_on_the_results": {"notes": ["Within 1.5 eV of the Fermi level the density of states, per eV and atom and averaged over about 0.1 eV, is highest (1.13) at −1.40 eV. Within 1.5 eV of the Fermi level it is lowest (0.32) at +0.50 eV.", "The remaining notes are on the crystal's structure and ground state.", "The magnetic order is undecided, since the lowest states are too close to rank with confidence. DFT often gives a metal weak moments that the real one lacks, so this one's may not be real."]}, "run_times": {"this_property": ["Our DFT code, r²SCAN single point with density of states, 3 runs (16 atoms, 1,445-point k-mesh for the density of states, spin-polarised): from 1.9 min (243 k-points) to 5.7 min (784 k-points) on 16 vCPUs (Intel Xeon), summing to 10 min."]}}